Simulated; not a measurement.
{"formula": "Sr3GeO5", "space_group": "P4/ncc", "property": "refractive index and optical absorption", "method": {"name": "r²SCAN by independent particles, moved to HSE06's gap, without excitons, local fields, phonons or spin–orbit coupling", "program": "dft", "known_error": "In our tests on 54 crystals with direct gaps over 1.2 eV, it missed the refractive index measured below the gap by 3% on average, while Abbe numbers were about a quarter too high, and absorption near the edge was often only half the measured."}, "notes": ["The remaining notes are on the crystal's structure and ground state.", "The gap in r²SCAN is typically 20 to 30% too narrow, by our tests."], "values": {"refractive_index_at_long_wavelengths": 1.79, "electronic_permittivity": 3.19, "refractive_index_at_589_nm": 1.81, "refractive_index_at_589_nm_by_polarisation": {"across c": 1.8, "along c": 1.82}, "birefringence_at_long_wavelengths": 0.018, "birefringence_at_589_nm": 0.019, "abbe_number": 45, "onset_of_direct_absorption_at_1_per_μm_eV": 4.7, "onset_above_band_gap_eV": 0.08, "onset_of_direct_absorption_at_10_per_μm_eV": 6.44, "direct_absorption_at_589_nm_per_μm": 0, "efficiency_of_an_ideal_solar_cell_0.5_μm_thick_by_direct_absorption_percent": 0.0}, "structure": {"origin_choice": 2, "cell": {"a": 7.074, "c": 11.116}, "sites": [["Sr", "4c", 0.25, 0.25, 0.0114], ["Sr", "8f", 0.0558, 0.9442, 0.25], ["Ge", "4b", 0.75, 0.25, 0], ["O", "4c", 0.25, 0.25, 0.2921], ["O", "16g", 0.0755, 0.663, 0.4023]], "relaxed_in": "r²SCAN", "starting_structure": "a calculated one from the Alexandria database"}, "ground_state": {"method": "r²SCAN", "program": "dft", "energy_above_hull_meV_per_atom": 6, "magnetic_order": "none"}, "notes_on_the_results": {"notes": ["Every transition is moved up by 0.95 eV, which makes the least direct gap 4.63 eV, as in HSE06. That is also its band gap.", "The transition across r²SCAN's least direct gap, at Γ, is allowed: its Kane energy 2|p|²/m is 1.56 eV, as a mean over polarisations (1.6 across c and 1.5 along c). That is summed over the 5 transitions within about 0.03 eV of the lowest.", "The polarisations' onsets lie close together: their spread, from where one reaches 1 per μm to where all do, is 0.03 eV.", "Up to 12 eV, the mean ε₂, smoothed, has peaks of 4.7 at 8.5 eV and 3.1 at 11.0 eV.", "The onsets share the error of HSE06's gap. In our tests on crystals other than halides to which it gave 4 to 6 eV, HSE06 missed 14 measured band gaps by 0.4 eV on average, nearly always too narrow, and 28 edges of absorption by as much, either way."]}, "run_times": {"this_property": ["HSE06 single point with band energies (36 atoms, 18 k-points, bands at 1 k-point): 53 s on 16 vCPUs (AMD EPYC).", "r²SCAN single point with independent-particle optics, 2 runs (36 atoms, 36 k-points): 47 s (1 k-point for the optics, 125 empty bands) and 15 min (175 empty bands) on 4 vCPUs (AMD EPYC).", "Together these used 77 vCPU-minutes."]}}